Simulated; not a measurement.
{"formula": "YSF", "space_group": "P4/nmm", "property": "band gap under pressure", "method": {"name": "r²SCAN, from cells of slightly less and more volume with the shape and atoms relaxed, at 0 K", "program": "dft", "known_error": "In our tests of r²SCAN on nine mostly stiff crystals without moments, the gap's dE/d ln V was on average 1.0 eV from the measured one and its dE/dP 7 meV per GPa, though a soft crystal's error per GPa can be many times that."}, "notes": ["The remaining notes are on the crystal's structure and ground state.", "The gap in r²SCAN is typically 20 to 30% too narrow, by our tests."], "caution": "The crystal's structure or ground state is in some doubt; see the notes after the results.", "values": {"gap_slope_with_pressure_meV_per_GPa": -22.5, "gap_slope_with_log_volume_eV": 2.56, "least_direct_gap_slope_with_log_volume_eV": 2.56, "hydrostatic_bulk_modulus_GPa": 114}, "structure": {"origin_choice": 2, "cell": {"a": 3.777, "c": 6.82}, "sites": [["Y", "2c", 0.25, 0.25, 0.227], ["S", "2c", 0.25, 0.25, 0.6457], ["F", "2a", 0.75, 0.25, 0]], "relaxed_in": "r²SCAN", "starting_structure": "a calculated one from the Materials Project"}, "ground_state": {"method": "r²SCAN", "program": "dft", "energy_above_hull_meV_per_atom": 0, "band_gap_eV": 1.77, "magnetic_order": "none"}, "notes_on_the_results": {"notes": ["With 2% less and more volume (steps of 0.02 in ln V), and the shape and atoms relaxed, the pressure changes by +2.38 and −2.18 GPa, which is a bulk modulus of 114 GPa. Each 1% of volume changes a by 0.32% and c by 0.37%.", "The r²SCAN gap changes by −53 meV when squeezed and by +50 meV when stretched, so dE/d ln V is 2.56 eV and dE/dP is −22.5 meV per GPa.", "The gap stays direct, so the least direct gap has nearly the same slope.", "The remaining notes are on the crystal's structure and ground state.", "Only estimates put some other structures of this formula higher, so one may still be lower. They rest partly on a stored DFT result in the DFT code's r²SCAN, and partly on a structure that a learned potential relaxed, and DFT didn't."]}, "run_times": {"this_property": ["r²SCAN relaxation in a fixed cell, 5 runs (6 atoms, 384 k-points): from 5 s (1 step) to 22 s (5 steps) on 4 vCPUs (Intel Xeon), summing to 64 s.", "r²SCAN single point with band energies, 3 runs (6 atoms, 100 k-points, bands at 43 k-points): 3 to 4 s each on 4 vCPUs (Intel Xeon), summing to 11 s.", "Together these used 5.0 vCPU-minutes."]}}